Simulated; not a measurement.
{"formula": "Sr2Cu(SeO3)2Cl2", "space_group": "P2_1/c", "property": "electric field gradients and quadrupole couplings", "method": {"name": "r²SCAN+U (U = 3 eV on Cu)", "program": "dft", "known_error": "In our tests on 74 crystals, none a known magnet or with a U, 83 quadrupole couplings lay typically 10% from the measured ones, but small ones can be far off, and in four salts with nearly degenerate d orbitals Fe's Mössbauer splittings were mostly 1.6 to 3 times too large."}, "notes": ["The gradients are for atoms at rest. Vzz is the tensor's principal value of largest size. A coupling is the size of eQVzz/h, for the isotope's tabulated quadrupole moment Q (Stone, IAEA, INDC(NDS)-0833, 2021). A site's number counts its element's sites in the structure's order.", "The gradients are those of the magnetic state, whose order, uneven filling of the orbitals or slight distortion can give a site a gradient or an asymmetry that the structure's symmetry forbids. Where it makes a site's atoms differ, the largest is given. An NQR line leaves out the hyperfine field of that order, which would split it.", "The remaining notes are on the crystal's structure and ground state.", "In our tests on ten oxides and oxychlorides of divalent Cu, the gap in r²SCAN with a U missed measured ones by 0.4 eV on average, and was from 1.0 too narrow to 0.4 too wide.", "r²SCAN+U can choose the wrong magnetic order, or give one to a crystal that really has none."], "caution": "The crystal's structure or ground state is in some doubt; see the notes after the results.", "values": {"sites": {"Sr": {"Vzz_1e21_V_per_m2": -4.59, "asymmetry": 0.3, "isotope": "87Sr", "quadrupole_coupling_size_MHz": 33.9, "highest_NQR_line_MHz": 5.6}, "Cu": {"Vzz_1e21_V_per_m2": -18.5, "asymmetry": 0.06, "Vzz_axis": "at 87° to its shortest bond (to O)", "isotope": "63Cu", "quadrupole_coupling_size_MHz": 98.4, "highest_NQR_line_MHz": 49.2}, "Se": {"Vzz_1e21_V_per_m2": -35.5, "asymmetry": 0.16}, "Cl": {"Vzz_1e21_V_per_m2": -4.41, "asymmetry": 0.78, "isotope": "35Cl", "quadrupole_coupling_size_MHz": 8.71, "highest_NQR_line_MHz": 4.78}, "O1": {"Vzz_1e21_V_per_m2": 12.8, "asymmetry": 0.39, "isotope": "17O", "quadrupole_coupling_size_MHz": 7.95, "highest_NQR_line_MHz": 2.32}, "O2": {"Vzz_1e21_V_per_m2": 14.7, "asymmetry": 0.16, "isotope": "17O", "quadrupole_coupling_size_MHz": 9.13, "highest_NQR_line_MHz": 2.72}, "O3": {"Vzz_1e21_V_per_m2": 12.9, "asymmetry": 0.39, "isotope": "17O", "quadrupole_coupling_size_MHz": 7.97, "highest_NQR_line_MHz": 2.32}}}, "structure": {"cell": {"a": 5.247, "b": 6.546, "c": 13.271, "beta": 111.74}, "sites": [["Sr", "4e", 0.2866, 0.2196, 0.7688], ["Cu", "2a", 0, 0, 0], ["Se", "4e", 0.4223, 0.7497, 0.928], ["Cl", "4e", 0.0794, 0.6459, 0.115], ["O", "4e", 0.1228, 0.6098, 0.3853], ["O", "4e", 0.368, 0.5938, 0.8228], ["O", "4e", 0.378, 0.0673, 0.1028]], "relaxed_in": "r²SCAN+U (U = 3 eV on Cu)", "starting_structure": "a calculated one from the Materials Project"}, "ground_state": {"method": "r²SCAN+U", "program": "dft", "energy_above_hull_meV_per_atom": 2, "magnetic_order": "antiferromagnetic"}, "notes_on_the_results": {"notes": ["Among the atoms of Cu, Vzz lies along 2 different directions.", "By Löwdin's projections, Cu's d orbitals hold 9.25 electrons, and dxy + dx²−y² − (dxz + dyz)/2 − dz² is −0.69, with z along the axis of Vzz. These counts move charge from anions to cations, so they compare only between sites with like neighbours, and to about 0.03 electron. A positive imbalance makes Vzz more positive, but uneven p orbitals, which aren't counted, often outweigh it.", "The remaining notes are on the crystal's structure and ground state.", "The electrons with a U may settle in several states, and this is the lowest that a search found in this cell."]}, "run_times": {"this_property": ["r²SCAN+U single point with electric field gradients (52 atoms, 56 k-points, spin-polarised): 1.9 min on 16 vCPUs (AMD EPYC).", "r²SCAN+U single point (52 atoms, 56 k-points, spin-polarised): 3.0 min on 16 vCPUs (AMD EPYC).", "Together these used 78 vCPU-minutes."]}}